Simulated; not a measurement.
{"formula": "Sr2MgAsP", "space_group": "Cmc2_1", "property": "Raman spectrum", "method": {"name": "harmonic modes at Γ, from force constants by displacements in r²SCAN+rVV10, and Born charges and Raman tensors by perturbation theory in r²SCAN, with Placzek's formula for a powder's areas at 532 nm and 300 K, off resonance", "program": "The DFT code, with our own scripts for the modes, their symmetries and their areas", "known_error": "In our tests on 40 insulators, half of 110 measured Raman lines were met within 1.4%, and nine in ten within 7%; the line of largest area was the one that is measured strongest in 8 of 10 crystals (whose spectra we took from memory), and no efficiency was set against a measured one."}, "notes": ["Strongest means of largest area. Widths aren't calculated, and a narrow line may stand taller.", "Only a few kinds of bond are examined in naming a mode's motion, so it may also stretch others.", "Stability away from Γ wasn't calculated.", "The remaining notes are on the crystal's structure and ground state.", "The gap in r²SCAN+rVV10 is typically 20 to 30% too narrow, by our tests."], "caution": "Some of these results are doubtful; see the notes after them.", "values": {"lines_allowed_by_symmetry": 27, "strongest_line_cm-1": 109, "strongest_line_percent_of_area": 23, "strongest_line_efficiency_1e-9_per_cm_per_sr": 330, "total_efficiency_1e-9_per_cm_per_sr": 1400, "lines": [{"frequency_cm-1": 80, "symmetry": "A1", "area_percent_of_strongest": 5, "kinetic_energy_and_motion": "Sr 58%, As 33%"}, {"frequency_cm-1": 87, "symmetry": "A2", "area_percent_of_strongest": 10, "kinetic_energy_and_motion": "Sr 91%"}, {"frequency_cm-1": 89, "symmetry": "B1", "area_percent_of_strongest": "<1", "kinetic_energy_and_motion": "Sr 90%"}, {"frequency_cm-1": 95, "symmetry": "B2", "area_percent_of_strongest": "<1", "kinetic_energy_and_motion": "Sr 80%"}, {"frequency_cm-1": 97, "symmetry": "A1", "area_percent_of_strongest": 14, "kinetic_energy_and_motion": "Sr 91%"}, {"frequency_cm-1": 109, "symmetry": "A1", "area_percent_of_strongest": 100, "kinetic_energy_and_motion": "Sr 84%"}, {"frequency_cm-1": 114, "symmetry": "A2", "area_percent_of_strongest": 9, "kinetic_energy_and_motion": "Sr 98%"}, {"frequency_cm-1": 131, "symmetry": "B2", "area_percent_of_strongest": "<1", "kinetic_energy_and_motion": "Sr 63%, As 33%"}, {"frequency_cm-1": 133, "symmetry": "A2", "area_percent_of_strongest": 8, "kinetic_energy_and_motion": "As 93%"}, {"frequency_cm-1": 134, "symmetry": "B2", "area_percent_of_strongest": 2, "kinetic_energy_and_motion": "Sr 55%, As 23%, P 16%"}, {"frequency_cm-1": 144, "symmetry": "A1", "area_percent_of_strongest": 8, "kinetic_energy_and_motion": "As 61%, Sr 37%"}, {"frequency_cm-1": 145, "symmetry": "B2", "area_percent_of_strongest": 3, "kinetic_energy_and_motion": "Sr 67%, As 23%"}, {"frequency_cm-1": 151, "symmetry": "A1", "area_percent_of_strongest": 34, "kinetic_energy_and_motion": "As 51%, Sr 43%"}, {"frequency_cm-1": 152, "symmetry": "B1", "area_percent_of_strongest": 9, "kinetic_energy_and_motion": "As 66%, Sr 28%"}, {"frequency_cm-1": 161, "symmetry": "B2", "area_percent_of_strongest": 8, "kinetic_energy_and_motion": "As 62%, Sr 36%"}, {"frequency_cm-1": 164, "symmetry": "A2", "area_percent_of_strongest": 10, "kinetic_energy_and_motion": "P 57%, Mg 39%"}, {"frequency_cm-1": 174, "symmetry": "B1", "area_percent_of_strongest": 19, "kinetic_energy_and_motion": "P 46%, Mg 29%, Sr 24%"}, {"frequency_cm-1": 183, "symmetry": "A1", "area_percent_of_strongest": 84, "kinetic_energy_and_motion": "Mg 48%, P 40%"}, {"frequency_cm-1": 199, "symmetry": "A1", "area_percent_of_strongest": 32, "kinetic_energy_and_motion": "Mg 50%, P 25%"}, {"frequency_cm-1": 204, "symmetry": "B2", "area_percent_of_strongest": 15, "kinetic_energy_and_motion": "P 47%, As 23%, Mg 22%"}, {"frequency_cm-1": 227, "symmetry": "B2", "area_percent_of_strongest": "<1", "kinetic_energy_and_motion": "P 42%, Mg 27%, Sr 26%"}, {"frequency_cm-1": 236, "symmetry": "A1", "area_percent_of_strongest": 1, "kinetic_energy_and_motion": "P 79%"}, {"frequency_cm-1": 248, "symmetry": "B2", "area_percent_of_strongest": 4, "kinetic_energy_and_motion": "P 55%, Mg 38%"}, {"frequency_cm-1": 285, "symmetry": "B2", "area_percent_of_strongest": 8, "kinetic_energy_and_motion": "Mg 76%, P 22%; stretches Mg–P"}, {"frequency_cm-1": 303, "symmetry": "A1", "area_percent_of_strongest": 54, "kinetic_energy_and_motion": "Mg 64%, P 30%; stretches Mg–P"}, {"frequency_cm-1": 320, "symmetry": "B1", "area_percent_of_strongest": 2, "kinetic_energy_and_motion": "Mg 60%, P 40%; stretches Mg–P"}, {"frequency_cm-1": 321, "symmetry": "A2", "area_percent_of_strongest": 1, "kinetic_energy_and_motion": "Mg 60%, P 40%; stretches Mg–P"}], "optical_modes_by_where_symmetry_allows_them": {"Raman": "5A2", "Raman and infrared": "9A1 + 4B1 + 9B2"}, "mean_electronic_permittivity": 7.16}, "structure": {"cell": {"a": 4.363, "b": 16.485, "c": 7.674}, "sites": [["Sr", "4a", 0, 0.0396, 0], ["Sr", "4a", 0, 0.2067, 0.3433], ["Mg", "4a", 0, 0.4039, 0.1506], ["As", "4a", 0, 0.4388, 0.7984], ["P", "4a", 0, 0.1701, 0.7307]], "relaxed_in": "r²SCAN+rVV10", "starting_structure": "a calculated one from the Open Quantum Materials Database"}, "ground_state": {"method": "r²SCAN+rVV10", "program": "dft", "energy_above_hull_meV_per_atom": 0, "magnetic_order": "none"}, "notes_on_the_results": {"notes": ["The line at 183 cm⁻¹ is 84% as strong as the strongest, so a small error could make them change places.", "In the vibration at 109 cm⁻¹, with the largest move of an atom taken as 0.1 Å, the first-order changes of length include 0.00 to +0.06 Å for Mg–As (2.76 to 2.83 Å long, and changing most at 2.76), −0.06 to +0.03 Å for Sr–P (2.98 to 3.10 Å long, and changing most at 3.03) and −0.03 to +0.02 Å for Sr–As (3.15 to 3.26 Å long, and changing most at 3.26).", "For the three strongest lines, the sites with at least 15% of the kinetic energy are: Sr2 (59%) and Sr1 (25%) in the A1 line at 109 cm⁻¹; Mg (48%) and P (40%) in the A1 line at 183 cm⁻¹; Mg (64%) and P (30%) in the A1 line at 303 cm⁻¹. An element's sites are numbered in the structure's order.", "With a least direct gap of only 1.69 eV in r²SCAN+rVV10, the Raman strengths are rough, and in our test a gap of 1.2 eV gave ZnO the wrong strongest line. They grow fast as a gap narrows, so any error in the gap shows in them, and a laser of 2.33 eV that is near the real gap, or above it, gives other strengths, by resonance.", "Polar modes are given at their transverse frequencies, with only the Raman area that is scattered within about 15 cm⁻¹ of those. Their longitudinal and oblique waves scatter at other frequencies, up to 358 cm⁻¹, and are left out of the lines, the total and the shares."]}, "run_times": {"this_property": ["r²SCAN+rVV10 finite-difference Γ-point phonons with their ground state (10 atoms, 48 k-points): 69 s on 16 vCPUs (AMD EPYC).", "r²SCAN DFPT permittivity and Born charges with their ground state (10 atoms, 48 k-points, 162-point k-mesh for the density and further k-points of its own for the field's response): 62 s on 16 vCPUs (AMD EPYC).", "r²SCAN DFPT Raman tensors and χ⁽²⁾ with their ground state (10 atoms, 108 k-points, 726-point k-mesh for the density and further k-points of its own for the field's response): 5.6 min on 16 vCPUs (AMD EPYC).", "Together these used 2.1 vCPU-hours."]}}